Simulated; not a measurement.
{"subject": "Diffusion of F as an interstitial along the coincidence interface of Si-terminated NiSi2(111) with O-terminated α-quartz SiO2(0001)", "series": ["Interstitials diffusing along the coincidence interface of Si-terminated NiSi2(111) with O-terminated α-quartz SiO2(0001), in which the moving element changes", "Diffusion of F as an interstitial along interfaces of NiSi2 (fluorite), in which the liner or cap changes"], "method": "Plane-wave PAW r²SCAN, at a cutoff of 570 eV, with no spin–orbit coupling, zero-point energy, tunnelling or entropy. The periodic cell has 179 sites and one defect, 10.1 Å from its images. Its size is fixed, as are the atoms at its second interface, 16.6 Å away through the NiSi2 and 10.9 Å on the other side. The perfect crystal's cell has 96 sites, and meshes that are about as dense. A learned potential proposed the defect's forms and the hops between them, some of several atoms at once, from 4.5 Å into the NiSi2, where heights are negative, to 1.0 Å beyond the interface. The guest wasn't tried on the sites of the SiO2 or inside that, where it may lie lower. An optimiser of ours then relaxed on r²SCAN's forces the forms that might be lowest, and the forms and saddles of the lowest routes, aiming at 0.03 eV/Å, on 4 k-points and with a Gaussian smearing of 0.25 eV. Those runs had no spin. For some lesser hop it found only a path that stays under the route's top, and no saddle. Hops in which atoms pass from site to site in a ring round the cell, or that take an antisite about half its width from the rest of the defect, were left out. Each relaxed hop was traced from end to end, in steps that move no atom by more than about 1 Å, so a short one may have no points but its ends and its top. No frequencies were calculated. Each energy is a single point on 24 k-points, with a search for lower electronic states, extrapolated from a smearing of 0.15 eV. There the program solves a few k-points and interpolates to the rest, and the search's trials take a coarser mesh. The other methods are such single points on r²SCAN's deciding structures, on 24 k-points, scaled to their own volume of NiSi2: PBEsol (510 eV, lengths × 1.0007) and RPBE (510 eV, lengths × 1.0174). Lengths, charges and moments are r²SCAN's. A route is a chain of hops that carries F on without end, at least partly along the named direction, and its migration barrier is its highest point over that defect's lowest form. Each migration barrier counts from the lowest state in its own cell, so where the interface binds the mover it can have a higher one than the crystal and still carry more.", "known_errors": "In random cases without a gap, a second search, twice as hard and on another potential, changed the easiest direction's value by 0.03 eV on average (2% of the mean value), and by over 0.1 eV in 4 of 32, and the other direction's by 0.02 eV on average (1% of the mean value), and by over 0.1 eV in 3 of 32. In tests, mostly of metals' grain boundaries, a new search in a cell of about twice the area changed the easiest direction's value by 0.15 eV on average (8% of the mean value), and by over 0.1 eV in 7 of 12, and the other direction's by 0.13 eV on average (6% of the mean value), and by over 0.1 eV in 3 of 11. One ordered boundary or interface at 0 K isn't a real one, which is more disordered and has many routes. ", "lab_check": "This sort missed its lab check, of activation energies along wires' interfaces. Differences between liners or caps were off by 0.39 eV, or 128% of their measured size. Real liners and caps are often amorphous, and ours are crystals.", "clean_interface": {"method": "r²SCAN", "surface_cells_of_wire_and_partner": [7, 4], "angle_between_their_shortest_lattice_vectors_deg": 19.1, "wire_strain_percent": 0, "partner_principal_strains_percent": [2.4, 2.4], "wire_thickness_A": 16.6, "partner_thickness_A": 10.9, "wire_atoms_in_a_full_layer": 21, "wire_atoms_added_at_the_interface": 6, "wires_outer_layers": [{"atoms": 27, "spacing_from_the_partners_first_layer_A": 3.17}], "pairs_across_the_interface": {"Ni-O": {"shortest_A": 3.16}, "Ni-Si": {"shortest_A": 3.82}, "Si-O": {"shortest_A": 1.61, "within_2.12_A": {"pairs_per_nm2": 9.1, "mean_A": 1.64}}, "Si-Si": {"shortest_A": 3.04}}, "a_layer_of_the_wire": "It has 3 planes, over which its values are means. The outermost plane is 1.77 Å from the partner's first layer.", "work_of_separation_J_m2": 5.64, "parted_face": "The faces keep the interface's own arrangement or number of atoms, so they aren't both perfect.", "work_of_adhesion_against_a_perfect_face_J_m2": 4.92, "work_of_parting_one_layer_within_the_wire_J_m2": 2.64, "bonds_that_the_partners_bare_face_formed_A": {"O-O": [1.61, 1.61, 1.61, 1.62]}, "partner": "Every layer of it has distorted, by 0.22 to 0.83 Å.", "found_by": "learned potentials' searches over translations and the number of the wire's formula units, with the lowest forms relaxed in r²SCAN. The orientation and termination were chosen, and the interface was kept sharp.", "antisites": "The clean interface already has Ni on a site of the crystal's Si (4.9 Å from the plane). Sites here are named by their atoms in the clean cell. So a guest or vacancy in such an atom's place is really on the other sublattice, and its binding includes that antisite's removal, while the other element in its place restores the crystal's order."}, "doubts": ["Some of these results are doubtful; see the notes after them."], "in_the_perfect_crystal": [{"defect": "F as an interstitial", "searched": {"PET-MAD": {"starts": 23, "forms": 2, "paths": 15}, "r²SCAN": {"forms": 2, "paths": 3, "further_tops_looked_at": 4}}, "forms": [{"form": "A", "F": {"neighbours_A": {"Si": [2.35, 2.35, 2.35, 2.35, 2.35, 2.35, 2.35, 2.35], "Ni": [2.76, 2.76, 2.76, 2.76, 2.76, 2.76]}, "next_atom_beyond_those_A": 4.48, "Voronoi_volume_A3": 10.1, "Bader_charge_e": -0.89}, "over_the_lowest_form_eV": {"r²SCAN": 0.0}}, {"form": "B", "F": {"neighbours_A": {"Si": [1.77, 1.78], "Ni": [2.04]}, "next_atom_beyond_those_A": 2.53, "Voronoi_volume_A3": 12.3, "Bader_charge_e": -1.0}, "over_the_lowest_form_eV": {"r²SCAN": 0.82}}], "main_hops": [{"hop": 1, "between_forms": ["B", "B"], "atoms_that_move_A": [["F", 1.96], ["Si", 0.89]], "F_at_the_top": {"neighbours_A": {"Si": [1.74, 1.91], "Ni": [2.16]}, "next_atom_beyond_those_A": 2.5, "Voronoi_volume_A3": 11.3, "Bader_charge_e": -1.0}, "top_over_its_two_ends_eV": {"r²SCAN": [0.15, 0.15]}, "top_over_the_lowest_form_eV": {"r²SCAN": 0.98}}], "lowest_route_in_any_direction": {"hops_in_a_repeat": 2, "repeat_A": 3.8, "highest_hop": 1, "migration_barrier_eV": {"r²SCAN": 0.98, "PBEsol": 1.16, "RPBE": 0.91}}}], "at_the_interface": [{"defect": "F as an interstitial", "searched": {"PET-MAD": {"starts": 195, "forms": 90, "paths": 355}, "r²SCAN": {"forms": 29, "paths": 21, "further_tops_looked_at": 59}}, "forms": [{"form": "A", "F": {"height_A": 0.19, "neighbours_A": {"Si": [1.63]}, "next_atom_beyond_those_A": 2.5, "Voronoi_volume_A3": 16.9, "Bader_charge_e": -0.9}, "atoms_between_sites": ["F", "Ni", "Si"], "host_atoms_well_off_their_sites": 1, "over_the_lowest_form_eV": {"r²SCAN": 0.0}}, {"form": "B", "F": {"height_A": 0.53, "neighbours_A": {"Si": [1.64]}, "next_atom_beyond_those_A": 2.22, "Voronoi_volume_A3": 14.1, "Bader_charge_e": -0.89}, "atoms_between_sites": ["F", "O", "O", "O", "O"], "host_atoms_well_off_their_sites": 4, "over_the_lowest_form_eV": {"r²SCAN": 0.26}}, {"form": "C", "F": {"height_A": 0.54, "neighbours_A": {"Si": [1.64]}, "next_atom_beyond_those_A": 2.24, "Voronoi_volume_A3": 14.2, "Bader_charge_e": -0.89}, "atoms_between_sites": ["F", "O", "O", "O", "O"], "host_atoms_well_off_their_sites": 4, "over_the_lowest_form_eV": {"r²SCAN": 0.28}}, {"form": "D", "F": {"height_A": 0.39, "neighbours_A": {"Si": [1.61]}, "next_atom_beyond_those_A": 2.54, "Voronoi_volume_A3": 17.3, "Bader_charge_e": -0.9}, "atoms_between_sites": ["F", "O", "O", "O", "Si"], "host_atoms_well_off_their_sites": 4, "over_the_lowest_form_eV": {"r²SCAN": 0.66}}, {"form": "E", "F": {"height_A": 0.69, "neighbours_A": {"Si": [1.62]}, "next_atom_beyond_those_A": 2.43, "Voronoi_volume_A3": 16.2, "Bader_charge_e": -0.9}, "atoms_between_sites": ["F", "O", "O", "O", "O", "O"], "host_atoms_well_off_their_sites": 5, "over_the_lowest_form_eV": {"r²SCAN": 0.81}}, {"form": "F", "F": {"height_A": -0.59, "neighbours_A": {"Si": [1.67]}, "next_atom_beyond_those_A": 2.52, "Voronoi_volume_A3": 16.9, "Bader_charge_e": -0.91}, "atoms_between_sites": ["F", "O", "O", "O", "O", "Si"], "host_atoms_well_off_their_sites": 5, "over_the_lowest_form_eV": {"r²SCAN": 1.49}}, {"form": "G", "F": {"height_A": -0.58, "neighbours_A": {"Si": [1.67]}, "next_atom_beyond_those_A": 2.53, "Voronoi_volume_A3": 16.9, "Bader_charge_e": -0.91}, "atoms_between_sites": ["F", "O", "O", "O", "O", "O", "Si"], "host_atoms_well_off_their_sites": 5, "over_the_lowest_form_eV": {"r²SCAN": 1.5}}], "main_hops": [{"hop": 1, "between_forms": ["E", "C"], "atoms_that_move_A": [["F", 2.47]], "F_at_the_top": {"height_A": 0.45, "neighbours_A": {"Si": [1.93, 2.16], "Ni": [2.18]}, "next_atom_beyond_those_A": 2.46, "Voronoi_volume_A3": 13.5, "Bader_charge_e": -0.88}, "top_over_its_two_ends_eV": {"r²SCAN": [0.6, 1.13]}, "top_over_the_lowest_form_eV": {"r²SCAN": 1.41}}, {"hop": 2, "between_forms": ["F", "G"], "atoms_that_move_A": [["O", 0.57]], "O_at_the_top": {"height_A": 4.42, "neighbours_A": {"Si": [1.6, 1.61]}, "next_atom_beyond_those_A": 2.54, "Voronoi_volume_A3": 15.9, "Bader_charge_e": -1.69}, "top_over_its_two_ends_eV": {"r²SCAN": [0.01, 0.0]}, "top_over_the_lowest_form_eV": {"r²SCAN": 1.5}}, {"hop": 3, "between_forms": ["F", "D"], "atoms_that_move_A": [["F", 1.64], ["Si", 0.88]], "F_at_the_top": {"height_A": -0.73, "neighbours_A": {"Si": [2.04, 2.06]}, "next_atom_beyond_those_A": 2.69, "Voronoi_volume_A3": 16.8, "Bader_charge_e": -0.87}, "top_over_its_two_ends_eV": {"r²SCAN": [0.59, 1.42]}, "top_over_the_lowest_form_eV": {"r²SCAN": 2.09}}, {"hop": 4, "between_forms": ["B", "G"], "atoms_that_move_A": [["F", 2.86]], "F_at_the_top": {"height_A": -0.29, "neighbours_A": {"Si": [1.78]}, "next_atom_beyond_those_A": 2.3, "Voronoi_volume_A3": 17.6, "Bader_charge_e": -0.89}, "top_over_its_two_ends_eV": {"r²SCAN": [1.9, 0.66]}, "top_over_the_lowest_form_eV": {"r²SCAN": 2.16}}], "lowest_route_along_[-101]": {"hops_in_a_repeat": 9, "repeat_A": {"[-101]": 7.62, "[1-21]": 6.6}, "highest_hop": 4, "migration_barrier_eV": {"r²SCAN": 2.16, "PBEsol": 1.78, "RPBE": 2.1}}, "lowest_route_along_[1-21]": {"hops_in_a_repeat": 9, "repeat_A": {"[-101]": 7.62, "[1-21]": 6.6}, "highest_hop": 4, "migration_barrier_eV": {"r²SCAN": 2.16, "PBEsol": 1.78, "RPBE": 2.1}}}], "result": {"in the perfect crystal": {"migration_barrier_eV": {"r²SCAN": 0.98, "PBEsol": 1.16, "RPBE": 0.91}}, "along [-101]": {"migration_barrier_eV": {"r²SCAN": 2.16, "PBEsol": 1.78, "RPBE": 2.1}}, "along [1-21]": {"migration_barrier_eV": {"r²SCAN": 2.16, "PBEsol": 1.78, "RPBE": 2.1}}, "segregation_energy_eV_negative_if_bound": {"r²SCAN": -4.17, "PBEsol": -3.46, "RPBE": -3.8}, "easiest_top_over_the_lowest_state_in_the_perfect_crystal_eV": {"r²SCAN": -2.01, "PBEsol": -1.67, "RPBE": -1.7}, "easiest_direction_less_the_perfect_crystal_eV": {"r²SCAN": 1.18, "PBEsol": 0.63, "RPBE": 1.19}, "agreement": "The methods agree on the sign. In r²SCAN, PBEsol and RPBE the migration barrier is higher along the interface. They span 0.56 eV, or 47% of the largest.", "with_the_segregation_energy_counted": {"about": "That difference plus the segregation energy is the change in the activation energy of the flux that this defect carries, while it's dilute and in equilibrium with the perfect crystal. A strongly bound one soon fills its sites, and then gains less. Another defect may carry more.", "easiest_direction_less_the_perfect_crystal_eV": {"r²SCAN": -2.99, "PBEsol": -2.83, "RPBE": -2.61}, "agreement": "The methods agree on the sign. In r²SCAN, PBEsol and RPBE that flux has a lower activation energy along the interface. They span 0.38 eV, or 13% of the largest."}, "log10_rates": {"about": "The common logarithm of (kT/h) exp(−E/kT), per second, with that migration barrier as E. The prefactor is assumed, and entropies and correlation are left out, so it may be off by a few powers of ten. It's for a defect that is already there.", "at_100_C": {"easiest direction": {"r²SCAN": -16.3, "PBEsol": -11.2, "RPBE": -15.5, "spread": 5.1}, "perfect crystal": {"r²SCAN": -0.3, "PBEsol": -2.8, "RPBE": 0.6, "spread": 3.4}}, "at_400_C": {"easiest direction": {"r²SCAN": -3.0, "PBEsol": -0.2, "RPBE": -2.6, "spread": 2.8}, "perfect crystal": {"r²SCAN": 5.8, "PBEsol": 4.5, "RPBE": 6.3, "spread": 1.8}}}}, "structures": {"of": "F as an interstitial, at the interface, relaxed in r²SCAN", "cell_A": [[9.52, 3.2978, 0.0], [-7.616, 6.5957, 0.0], [-0.1953, -0.3357, 27.5296]], "interface_at_z_A": 13.76, "symbols": "Si Si Si Si Si Si Si Ni Ni Ni Ni Ni Ni Ni Si Si Si Si Si Si Si Si Si Si Si O O O O O O O O Si Si Si Si Si Si Si Ni Ni Ni Ni Ni Ni Ni Si Si Si Si Si Si Si Si Si Si Si Si Si Si Ni Ni Ni Ni Ni Ni Ni Si Si Si Si Si Si Si Si Si Si Si Si Si Si Ni Ni Ni Ni Ni Ni Ni Si Si Si Si Si Si Si Si Si Si Si Si Si Si Ni Ni Ni Ni Ni Ni Ni Si Si Si Si Si Si Si O O O O O O O O Si Si Si Si O O O O O O O O Si Si Si Si O O O O O O O O Si Si Si Si O O O O O O O O Si Si Si Si O O O O O O O O Ni Si Si Si Si Ni F", "lowest_form_A": [[0.15, 2.38, 25.32], [-0.93, 5.78, 24.53], [3.78, 1.88, 24.68], [2.15, 5.79, 25.29], [0.15, 8.96, 25.32], [5.96, 5.67, 25.54], [-5.51, 5.62, 25.4], [-1.74, 1.22, 26.25], [-3.65, 4.5, 26.31], [2.08, 1.29, 26.14], [0.28, 4.61, 26.12], [-1.82, 7.69, 25.91], [4.02, 4.52, 26.15], [2.06, 7.89, 26.2], [-1.65, 3.48, 26.82], [-3.66, 6.7, 26.82], [2.12, 3.44, 26.84], [0.16, 6.78, 26.8], [5.87, 3.31, 26.74], [3.95, 6.72, 26.77], [0.19, 0.18, 26.76], [-4.75, 6.44, 22.61], [-1.24, 3.28, 22.79], [-0.02, 7.9, 22.6], [3.39, 4.51, 22.95], [3.27, 1.29, 23.21], [-1.68, 4.64, 23.58], [7.64, 2.52, 23.68], [2.84, 5.8, 23.77], [3.87, 3.5, 24.17], [0.03, 6.48, 23.38], [-0.31, 2.35, 23.74], [-5.04, 5.41, 23.82], [2.35, 1.61, 0.85], [0.47, 4.9, 0.84], [-1.51, 8.14, 0.72], [4.24, 4.83, 0.84], [2.34, 8.19, 0.89], [-1.46, 1.6, 0.92], [-3.32, 4.92, 0.96], [0.45, 0.5, 1.69], [-1.42, 3.79, 1.71], [-3.37, 7.11, 1.7], [2.36, 3.8, 1.72], [0.43, 7.1, 1.67], [6.16, 3.74, 1.63], [4.27, 7.05, 1.62], [0.47, 2.69, 2.43], [-1.44, 6.0, 2.41], [4.26, 2.69, 2.42], [2.35, 6.0, 2.4], [0.46, 9.29, 2.4], [6.18, 5.96, 2.39], [-5.26, 5.97, 2.39], [-3.32, 7.09, 3.99], [2.4, 3.8, 4.0], [0.49, 7.11, 3.97], [6.19, 3.79, 3.95], [4.29, 7.08, 3.95], [0.48, 0.5, 3.99], [-1.41, 3.8, 4.0], [-5.22, 5.96, 4.72], [0.49, 2.7, 4.76], [-1.4, 6.0, 4.74], [4.31, 2.7, 4.75], [2.4, 6.02, 4.74], [0.49, 9.31, 4.73], [6.2, 5.99, 4.73], [2.4, 1.56, 5.46], [0.52, 4.92, 5.52], [-1.39, 8.2, 5.51], [4.3, 4.91, 5.51], [2.4, 8.2, 5.53], [-1.43, 1.62, 5.52], [-3.31, 4.89, 5.51], [-1.31, 6.02, 7.07], [4.35, 2.68, 7.07], [2.54, 6.09, 7.16], [0.5, 9.33, 7.07], [6.15, 6.06, 7.15], [-5.17, 5.86, 7.14], [0.53, 2.72, 7.07], [-3.15, 4.95, 7.78], [2.43, 1.55, 7.7], [0.58, 4.93, 7.82], [-1.35, 8.2, 7.82], [4.33, 4.81, 7.77], [2.35, 8.27, 7.81], [-1.39, 1.64, 7.8], [-3.25, 7.1, 8.55], [2.45, 3.78, 8.54], [0.56, 7.12, 8.64], [6.24, 3.81, 8.57], [4.4, 2.76, 11.45], [0.52, 0.52, 8.58], [-1.32, 3.82, 8.56], [0.55, 4.98, 10.19], [-1.27, 8.24, 10.22], [4.32, 5.13, 10.14], [2.65, 8.16, 10.19], [-1.31, 1.58, 10.14], [-3.34, 4.85, 10.14], [2.52, 1.63, 9.93], [-1.31, 3.8, 10.78], [-3.18, 7.09, 10.8], [2.45, 3.87, 10.79], [0.65, 7.2, 10.9], [6.23, 3.88, 10.81], [4.44, 7.19, 11.4], [0.64, 0.54, 10.83], [-1.25, 6.04, 11.66], [3.31, 2.48, 14.03], [2.43, 5.98, 11.78], [8.17, 2.84, 11.73], [6.34, 6.02, 11.64], [3.84, 6.96, 13.52], [0.59, 2.72, 11.68], [4.54, 1.64, 14.67], [0.64, 4.96, 14.54], [-0.3, 0.32, 14.78], [4.93, 6.38, 14.59], [2.12, 2.7, 15.12], [-1.76, 5.94, 14.98], [6.64, 4.25, 14.73], [2.83, 7.91, 14.38], [1.22, 3.92, 15.67], [-2.65, 7.07, 15.69], [5.81, 5.39, 15.55], [2.05, 8.82, 15.47], [-3.98, 6.34, 16.22], [-0.02, 3.15, 16.36], [0.7, 8.11, 16.0], [4.82, 4.65, 16.58], [2.14, 4.8, 16.67], [-1.79, 7.73, 16.88], [-2.64, 3.03, 16.35], [-6.51, 5.83, 16.72], [-5.05, 6.01, 17.37], [-1.33, 3.19, 17.3], [-0.26, 8.04, 17.3], [3.51, 4.55, 17.51], [2.5, 0.6, 18.44], [-1.25, 4.6, 18.07], [7.35, 2.83, 18.13], [3.62, 5.66, 18.67], [3.46, 3.07, 18.14], [0.26, 6.82, 18.21], [-1.3, 1.99, 18.37], [-4.61, 4.62, 18.07], [2.99, 1.94, 19.19], [-0.41, 5.6, 19.03], [7.82, 3.96, 19.18], [4.26, 7.02, 19.25], [4.27, 1.58, 20.11], [0.85, 4.92, 19.8], [-0.39, 0.15, 19.98], [-4.1, 3.32, 20.31], [1.73, 2.47, 20.04], [-1.53, 6.18, 20.03], [6.62, 4.27, 20.22], [3.11, 7.9, 19.92], [1.11, 3.72, 20.85], [-2.46, 7.11, 20.93], [5.91, 5.36, 21.2], [2.32, 8.96, 20.84], [-3.47, 6.08, 21.69], [-0.37, 3.46, 21.44], [1.25, 8.06, 21.65], [4.63, 4.74, 21.96], [2.14, 4.03, 22.06], [-1.46, 7.98, 21.86], [-2.6, 2.54, 22.35], [-6.12, 6.46, 21.74], [2.55, 1.68, 12.14], [-0.85, 5.18, 13.88], [8.0, 4.11, 13.8], [-5.09, 6.08, 11.76], [-1.33, 3.06, 13.08], [4.36, 7.12, 8.8], [3.92, 3.99, 13.95]], "top_of_the_easiest_route_A": [[0.15, 2.38, 25.32], [-0.93, 5.78, 24.53], [3.78, 1.88, 24.68], [2.15, 5.79, 25.29], [0.15, 8.96, 25.32], [5.96, 5.67, 25.54], [-5.51, 5.62, 25.4], [-1.74, 1.22, 26.25], [-3.65, 4.5, 26.31], [2.08, 1.29, 26.14], [0.28, 4.61, 26.12], [-1.82, 7.69, 25.91], [4.02, 4.52, 26.15], [2.06, 7.89, 26.2], [-1.65, 3.48, 26.82], [-3.66, 6.7, 26.82], [2.12, 3.44, 26.84], [0.16, 6.78, 26.8], [5.87, 3.31, 26.74], [3.95, 6.72, 26.77], [0.19, 0.18, 26.76], [-4.75, 6.44, 22.61], [-1.24, 3.28, 22.79], [-0.02, 7.9, 22.6], [3.39, 4.51, 22.95], [3.27, 1.29, 23.21], [-1.68, 4.64, 23.58], [7.64, 2.52, 23.68], [2.84, 5.8, 23.77], [3.87, 3.5, 24.17], [0.03, 6.48, 23.38], [-0.31, 2.35, 23.74], [-5.04, 5.41, 23.82], [2.31, 1.59, 0.86], [0.43, 4.89, 0.85], [-1.54, 8.14, 0.72], [4.21, 4.82, 0.84], [2.3, 8.18, 0.9], [-1.5, 1.59, 0.92], [-3.36, 4.91, 0.96], [0.41, 0.49, 1.7], [-1.46, 3.78, 1.72], [-3.41, 7.1, 1.71], [2.32, 3.78, 1.72], [0.38, 7.09, 1.67], [6.12, 3.73, 1.64], [4.23, 7.04, 1.63], [0.43, 2.68, 2.44], [-1.49, 5.99, 2.43], [4.22, 2.68, 2.43], [2.3, 5.99, 2.39], [0.41, 9.28, 2.41], [6.14, 5.95, 2.39], [-5.31, 5.96, 2.4], [-3.39, 7.08, 4.0], [2.33, 3.78, 4.01], [0.41, 7.09, 3.98], [6.12, 3.78, 3.95], [4.22, 7.07, 3.96], [0.41, 0.48, 4.0], [-1.47, 3.79, 4.01], [-5.3, 5.95, 4.74], [0.42, 2.68, 4.78], [-1.48, 5.99, 4.76], [4.24, 2.67, 4.77], [2.31, 6.0, 4.73], [0.4, 9.29, 4.74], [6.13, 5.98, 4.72], [2.33, 1.54, 5.51], [0.44, 4.9, 5.53], [-1.48, 8.18, 5.54], [4.22, 4.89, 5.48], [2.31, 8.18, 5.52], [-1.51, 1.6, 5.52], [-3.39, 4.87, 5.52], [-1.43, 6.01, 7.1], [4.24, 2.63, 7.09], [2.42, 6.04, 7.15], [0.4, 9.3, 7.08], [6.05, 6.04, 7.14], [-5.29, 5.85, 7.17], [0.43, 2.68, 7.09], [-3.29, 4.93, 7.8], [2.33, 1.53, 7.78], [0.47, 4.9, 7.82], [-1.46, 8.18, 7.87], [4.23, 4.79, 7.73], [2.24, 8.22, 7.79], [-1.5, 1.61, 7.8], [-3.37, 7.07, 8.62], [2.35, 3.75, 8.54], [0.45, 7.09, 8.64], [6.12, 3.8, 8.57], [4.2, 2.64, 11.52], [0.41, 0.48, 8.57], [-1.46, 3.79, 8.55], [0.41, 4.92, 10.17], [-1.44, 8.21, 10.27], [4.22, 5.07, 10.04], [2.51, 8.1, 10.18], [-1.45, 1.52, 10.14], [-3.49, 4.77, 10.18], [2.37, 1.56, 10.13], [-1.46, 3.74, 10.78], [-3.36, 7.03, 10.89], [2.32, 3.81, 10.77], [0.5, 7.16, 10.92], [6.07, 3.86, 10.8], [4.31, 7.06, 11.45], [0.5, 0.45, 10.82], [-1.4, 5.98, 11.64], [3.94, 2.97, 14.06], [2.23, 5.94, 11.7], [8.04, 2.81, 11.74], [6.26, 5.93, 11.75], [4.13, 6.66, 13.68], [0.48, 2.66, 11.57], [4.15, 1.9, 15.31], [0.44, 5.16, 14.65], [-0.11, 0.09, 14.62], [5.36, 6.56, 14.76], [2.3, 3.21, 14.42], [-2.05, 6.17, 14.73], [6.9, 4.26, 14.92], [2.98, 7.56, 14.43], [1.36, 4.04, 15.44], [-2.4, 7.36, 15.79], [6.11, 5.46, 15.7], [2.58, 8.8, 15.41], [-3.13, 6.6, 17.02], [0.32, 3.05, 16.24], [1.6, 8.28, 16.58], [4.99, 4.72, 16.6], [2.32, 4.82, 16.49], [-1.01, 8.02, 16.26], [-2.33, 3.03, 16.51], [-5.58, 6.1, 16.06], [-4.65, 6.19, 17.37], [-0.92, 3.21, 17.29], [0.17, 8.26, 17.33], [3.61, 4.63, 17.46], [2.39, 0.75, 18.35], [-0.79, 4.69, 17.91], [7.5, 3.07, 18.08], [3.62, 5.8, 18.56], [3.55, 3.18, 18.16], [0.24, 7.08, 18.4], [-0.91, 2.12, 18.48], [-4.58, 4.75, 18.1], [2.99, 2.02, 19.15], [-0.32, 5.72, 19.06], [7.91, 4.15, 19.2], [4.2, 7.15, 19.22], [4.24, 1.55, 20.06], [0.89, 5.1, 19.94], [-0.51, 0.24, 20.19], [-4.29, 3.46, 20.4], [1.75, 2.6, 20.0], [-1.62, 6.08, 19.94], [6.58, 4.56, 20.05], [2.98, 8.03, 19.78], [1.12, 3.79, 20.88], [-2.46, 7.08, 20.87], [5.85, 5.48, 21.17], [2.29, 8.99, 20.87], [-3.46, 6.09, 21.7], [-0.36, 3.47, 21.44], [1.3, 8.02, 21.7], [4.63, 4.74, 21.94], [2.13, 4.0, 22.11], [-1.41, 7.95, 21.76], [-2.62, 2.59, 22.32], [-6.1, 6.46, 21.73], [4.06, 4.74, 12.45], [-1.01, 5.26, 13.88], [8.12, 4.02, 13.83], [-5.26, 6.01, 11.69], [-1.3, 3.03, 13.1], [4.23, 7.08, 8.84], [-2.13, 8.9, 13.48]]}, "notes_on_the_results": {"doubts": ["For F as an interstitial, at the interface: its lowest form also has Ni and Si of the clean cell over 0.7 Å from any site, as when the guest pushes an atom aside or takes its place, or the other material flexes. The relaxed hops of its routes don't pass that form, so its barriers assume equilibrium between the forms, and leaving it may take more."]}, "run_times": ["search for forms and paths on the learned potential PET-MAD, 2 runs (180 atoms): 1,460 to 10,605 s each on 16 vCPUs (AMD EPYC, Intel Xeon).", "r²SCAN relaxations of forms, paths and saddles in the DFT code, 33 runs (180 atoms): 9 to 404 s each on one H100.", "force constants on the learned potential PET-MAD, from which DFT's optimiser starts, 20 runs (180 atoms): 64 to 370 s each on 8 vCPUs (AMD EPYC, Intel Xeon).", "search for forms and paths on the learned potential PET-MAD, 38 runs (97 to 180 atoms): 3 to 7,044 s each on 8 vCPUs (AMD EPYC, Intel Xeon).", "r²SCAN single point, with a search for lower electronic states, in the DFT code, 12 runs (179 to 180 atoms): 45 to 59 s each on one H100.", "PBEsol stresses of the perfect crystal, for its lattice, in the DFT code (3 atoms): 6 s on 16 vCPUs (AMD EPYC).", "PBEsol single point, with a search for lower electronic states, in the DFT code, 2 runs (180 atoms): 24 to 26 s each on one H100.", "RPBE stresses of the perfect crystal, for its lattice, in the DFT code (3 atoms): 6 s on 16 vCPUs (AMD EPYC).", "RPBE single point, with a search for lower electronic states, in the DFT code, 2 runs (180 atoms): 25 to 27 s each on one H100.", "PBEsol single point, with a search for lower electronic states, in the DFT code (179 atoms): 1,448 s on 16 vCPUs (Intel Xeon).", "RPBE single point, with a search for lower electronic states, in the DFT code (179 atoms): 402 s on 16 vCPUs (Intel Xeon).", "r²SCAN relaxations of forms, paths and saddles in the DFT code, 9 runs (97 atoms): 71 to 2,772 s each on 8 vCPUs (AMD EPYC 9755, Intel Xeon).", "r²SCAN single point, with a search for lower electronic states, in the DFT code, 4 runs (96 to 97 atoms): 545 to 783 s each on 8 vCPUs (AMD EPYC 9755, Intel Xeon).", "PBEsol single point, with a search for lower electronic states, in the DFT code, 3 runs (96 to 97 atoms): 253 to 388 s each on 8 vCPUs (AMD EPYC, AMD EPYC 9755, Intel Xeon).", "RPBE single point, with a search for lower electronic states, in the DFT code, 3 runs (96 to 97 atoms): 268 to 414 s each on 8 vCPUs (AMD EPYC, Intel Xeon)."]}